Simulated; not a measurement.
{"formula": "BaCuCrSe3", "space_group": "P2_1/m", "property": "lattice thermal conductivity", "of": {"temperature_K": 300}, "method": {"name": "the phonons' Boltzmann equation with three-phonon, four-phonon and isotope scattering but none by spins, and wave-like tunnelling between branches, on forces from r²SCAN", "program": "The DFT code, phono3py 4.13 and FourPhonon 1.3, with our own scripts for the force constants", "known_error": "In our test of r²SCAN near 300 K on 44 crystals that are bonded in three dimensions, it lay typically 13% above single crystals' measured values and 50% above polycrystals', and one in ten was off by a factor of 2. None of those was a metal or a magnet, or held hydrogen."}, "notes": ["The crystal is taken as perfectly ordered, and any mixing of its elements on one kind of site, as in a solid solution, would usually lower the conductivity, and greatly if their masses differ widely.", "The conductivity is a mean over directions, for the perfect lattice as it is at 0 K, whether or not that survives to this temperature.", "The forces are those of the antiferromagnetic state that was calculated, at 0 K. Heat that the spins carry is left out, and so is their scattering of phonons. That scattering would lower the lattice's part, above all where the spins are disordered. In our test at 300 K, MnF₂, MnO and MnTe, and NiO and Fe₂O₃ with a U, came out at 0.7 to 1.4 times their measured conductivities, but Cr₂O₃ at 3.4 times.", "The strongest bonds set the cubic forces' share, which says little of a loosely held atom.", "The carriers' medians are weighted by the heat that each mode carries, and that of the free path needn't be the product of the other two. These medians follow whichever modes still carry the heat, so more scattering can raise them.", "The carriers' speed along a direction is only its part that way, and the figures that name no direction are of the mean.", "Branches are counted from the lowest at each wavevector.", "The phonons' mesh has 735 wavevectors, and a listed mode's share of the heat is that of all its equivalent wavevectors together. The modes nearest Γ also stand for the longer waves that the mesh misses, so their shares, and those of the lowest frequencies, depend on the mesh.", "Tunnelling between branches is in the conductivity, and is left out of the shares of the heat and of the medians.", "An element's sites are numbered in the order in which the structure lists them.", "The heat capacity and the diffusivity too are the vibrations' alone.", "Wavevectors q are in the reciprocal axes of the conventional cell.", "The remaining notes are on the crystal's structure and ground state.", "r²SCAN can choose the wrong magnetic order, or give one to a crystal that really has none."], "caution": "Some of these results are doubtful; see the notes after them.", "values": {"conductivity_W_per_m_K": 2.2, "conductivity_by_axis_W_per_m_K": {"a": 1.6, "b": 3.1, "c": 1.9}, "isotopically_pure_conductivity_W_per_m_K": 2.2, "conductivity_in_100_nm_grains_W_per_m_K": 1.5, "conductivity_by_axis_within_one_100_nm_grain_W_per_m_K": {"a": 0.98, "b": 2.3, "c": 1.1}, "frequency_below_which_heat_is_carried_in_100_nm_grains_cm-1": {"50%": 44, "90%": 122}, "percent_of_heat_by_the_lowest_three_branches_in_100_nm_grains": 65, "lattice_thermal_diffusivity_mm2_per_s": 1.3, "isochoric_heat_capacity_MJ_per_m3_K": 1.7, "heat_carriers": {"median_free_path_nm": 34, "median_speed_km_per_s": 2.1, "median_lifetime_ps": 16, "percent_of_heat_capacity_that_carries_half_the_heat": 0.65}, "heat_carriers_along_the_best_direction": {"median_speed_km_per_s": 1.5, "median_lifetime_ps": 11, "percent_of_heat_capacity_that_carries_half_the_heat": 0.86}, "heat_carriers_along_the_worst_direction": {"median_speed_km_per_s": 1.5, "median_lifetime_ps": 21, "percent_of_heat_capacity_that_carries_half_the_heat": 0.24}, "frequency_below_which_heat_is_carried_cm-1": {"50%": 35, "90%": 102}, "percent_of_heat_by_frequency_cm-1": {"0 to 20": 20, "20 to 40": 39, "40 to 60": 20, "60 to 80": 7, "80 to 100": 4, "100 to 120": 4, "120 to 140": 3, "over 140": 4}, "percent_of_heat_by_branch": {"1": 27, "2": 23, "3": 26, "4": 5, "5": 2, "6": 2, "7 to 36": 15}, "modes_that_carry_the_most_heat": [{"branch": 3, "at": "q = (0, 1/15, 0)", "equivalent_wavevectors": 2, "frequency_cm-1": 25, "speed_km_per_s": 4.4, "lifetime_ps": 58, "percent_of_heat": 4.0}, {"branch": 3, "at": "q = (1/7, 0, 0)", "equivalent_wavevectors": 2, "frequency_cm-1": 19, "speed_km_per_s": 3.3, "lifetime_ps": 71, "percent_of_heat": 2.9}, {"branch": 3, "at": "q = (0, 1/15, 1/7)", "equivalent_wavevectors": 4, "frequency_cm-1": 32, "speed_km_per_s": 4.0, "lifetime_ps": 29, "percent_of_heat": 2.8}, {"branch": 1, "at": "q = (0, 0, 1/7)", "equivalent_wavevectors": 2, "frequency_cm-1": 11, "speed_km_per_s": 2.5, "lifetime_ps": 130, "percent_of_heat": 2.6}, {"branch": 2, "at": "q = (0, 0, 1/7)", "equivalent_wavevectors": 2, "frequency_cm-1": 13, "speed_km_per_s": 2.3, "lifetime_ps": 130, "percent_of_heat": 2.3}, {"branch": 3, "at": "q = (1/7, 0, −1/7)", "equivalent_wavevectors": 2, "frequency_cm-1": 26, "speed_km_per_s": 3.6, "lifetime_ps": 46, "percent_of_heat": 2.2}, {"branch": 1, "at": "q = (0, 1/15, 0)", "equivalent_wavevectors": 2, "frequency_cm-1": 13, "speed_km_per_s": 2.3, "lifetime_ps": 120, "percent_of_heat": 2.2}, {"branch": 2, "at": "q = (1/7, 1/15, 0)", "equivalent_wavevectors": 4, "frequency_cm-1": 20, "speed_km_per_s": 2.5, "lifetime_ps": 54, "percent_of_heat": 2.1}], "heat_capacity_weighted_anharmonic_linewidth_percent_of_frequency": 3.2, "cubic_forces_at_classical_thermal_displacements_percent_of_harmonic": 20, "four_phonon_percent_of_heat_carrying_phonons_scattering": 7, "tunnelling_percent_of_conductivity": 6}, "structure": {"cell": {"a": 8.128, "b": 3.98, "c": 9.095, "beta": 107.73}, "sites": [["Ba", "2e", 0.2109, 0.25, 0.2603], ["Cu", "2e", 0.0742, 0.25, 0.5864], ["Cr", "2e", 0.6707, 0.25, 0.149], ["Se", "2e", 0.1244, 0.25, 0.866], ["Se", "2e", 0.5369, 0.25, 0.858], ["Se", "2e", 0.7575, 0.25, 0.4471]], "relaxed_in": "r²SCAN", "starting_structure": "a calculated one from the Alexandria database"}, "ground_state": {"method": "r²SCAN", "program": "dft", "energy_above_hull_meV_per_atom": 17, "magnetic_order": "antiferromagnetic"}, "notes_on_the_results": {"notes": ["The force constants were fitted to the forces in 58 randomly displaced supercells, without the long-range forces of Born charges, which couldn't be calculated.", "The conductivity would be 7% higher without four-phonon scattering, and 1% lower in the relaxation-time approximation.", "Our own correction for the longest sound waves, which phono3py's mesh samples poorly, gives 14% of the conductivity.", "The grains' walls are taken to scatter every phonon. The conductivity in grains includes 0.13 W/(m K) of tunnelling, which was calculated again with the walls' scattering added to the modes' widths. The values by axis within one grain include tunnelling.", "Tunnelling isn't calculated again for the mean values without four-phonon scattering and with one isotope of each element, but is held at 0.13 W/(m K).", "By the fitted force constants, the lowest optical mode at Γ is 46 cm⁻¹, with 43% of its kinetic energy on Se (31% on Se3), 29% on Ba and 26% on Cu; and the lowest mode of the waves that double the cell, at q = (1/2, 0, 1/2), is 25 cm⁻¹, with 57% of its kinetic energy on Se (31% on Se3 and 19% on Se2), 23% on Cu and 10% on Cr. Under 40 cm⁻¹ the fit can be off by tens of cm⁻¹, and can hide a weak instability. A mode can be low because its atoms are heavy, so these shares needn't show which atom is held most loosely.", "A separate calculation of its harmonic spectrum, by frozen waves, found no imaginary mode at its own wavevectors.", "The remaining notes are on the crystal's structure and ground state.", "Without a U, the gap in r²SCAN of a compound with moments on an open d shell can be several times too narrow."]}, "run_times": {"this_property": ["Drawing of randomly displaced supercells: 2 s on 4 vCPUs (AMD EPYC).", "r²SCAN single point, 62 runs (spin-polarised): from 63 s (72 atoms, 12 k-points) to 15 min (120 atoms, 24 k-points) on 16 vCPUs, summing to 3.7 h.", "PBEsol+U single point, 12 runs (24 atoms, spin-polarised): from 17 s to 58 s (both of those: 18 k-points) on 4 vCPUs (Intel Xeon), summing to 6.6 min.", "PBEsol+U single point, 2 runs (24 atoms, spin-polarised): 34 s (80 k-points) and 1.9 min (96 k-points) on 16 vCPUs.", "PBEsol+U search for the lowest filling of the orbitals, 2 runs (24 atoms, 6 k-points, spin-polarised, light settings): 32 to 44 s each on 4 vCPUs (Intel Xeon).", "PBEsol+U relaxation (24 atoms, 72 k-points, spin-polarised, 6 steps): 37 s on 16 vCPUs (AMD EPYC).", "PBEsol+U single point with band energies, 2 runs (24 atoms, 80 k-points, spin-polarised): 45 s (bands at 5 k-points) and 57 s (bands at 100 k-points) on 16 vCPUs.", "phono3py and FourPhonon, phonon Boltzmann transport with three-phonon scattering and randomly sampled four-phonon processes, after a fit of force constants to given forces (12 atoms, 735 three-phonon q-points): 4.0 min on 16 vCPUs (AMD EPYC).", "Together these used 63 vCPU-hours."]}}